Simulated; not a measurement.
{"formula": "Mg3ZnO4", "space_group": "Cmmm", "property": "surface energy and band edges", "of": {"face": "(0 1 0)", "terminations": ["MgZnO2, with Mg2O2 at 2.11 Å beneath it as cut", "Mg2O2, with MgZnO2 at 2.11 Å beneath it as cut"]}, "method": {"name": "r²SCAN on a slab, with HSE06 for the band edges that are marked so", "program": "dft", "known_error": "In our tests on ten faces, ionisation energies were on average 0.4 eV off in HSE06 and 0.8 in r²SCAN, and up to 1.1 and 1.7 too low (MgO), and seven faces' affinities 0.3 and 0.4 eV off on average, and up to 0.9 and 1.2; the surface energy is untested."}, "notes": ["The band edges are the crystal's own, and leave out the face's states in the gap, which either side may hold.", "The cut breaks 16.8 Mg–O (2.09 to 2.11 Å) and 5.6 Zn–O (2.13 Å) bonds per nm², for the two new faces together.", "The slab's two sides differ, so its energy and stress are their means, and any pair of numbers is in the order of the terminations.", "The slab is bare and stoichiometric. A learned potential (PET-OMat) chose its cut and starting positions, from which r²SCAN relaxed it, with its middle held. A reconstruction may have been missed.", "The remaining notes are on the crystal's structure and ground state.", "The gap in r²SCAN is typically 20 to 30% too narrow, by our tests."], "structure": {"cell": {"a": 5.965, "b": 8.44, "c": 2.987}, "sites": [["Mg", "2a", 0, 0, 0], ["Mg", "4f", 0.25, 0.25, 0.5], ["Zn", "2b", 0.5, 0, 0], ["O", "4h", 0.2452, 0, 0.5], ["O", "4i", 0, 0.2473, 0]], "relaxed_in": "r²SCAN", "starting_structure": "a calculated one from the Alexandria database", "slab": {"atoms": 40, "thickness_A": 21.1, "surface_cell": {"a": 2.99, "b": 5.97, "gamma": 90.0}}}, "values": {"mean_surface_energy_J_per_m2": 1.02, "ionisation_energy_eV": [5.49, 5.17], "electron_affinity_eV": [1.28, 0.96], "ionisation_energy_hse06_eV": [6.2, 5.96], "electron_affinity_hse06_eV": [0.91, 0.66], "filled_surface_states_above_valence_top_eV": 0.25, "empty_surface_states_below_conduction_bottom_eV": 0.67, "mean_tensile_surface_stress_averaged_over_directions_N_per_m": 3.7, "outer_atoms_move_out_from_slab_middle_A": [{"Mg": -0.01, "Zn": -0.02, "O": 0.02}, {"O": 0.02, "Mg": -0.04}]}, "ground_state": {"method": "r²SCAN", "program": "dft", "energy_above_hull_meV_per_atom": 24, "magnetic_order": "none"}, "run_times": {"this_property": ["The learned potential PET-OMat, first guess at the structure, which DFT may not use (8 atoms): 14 s on 4 vCPUs (Intel Xeon).", "The learned potential PET-OMat, screening and relaxations of candidate slabs, 3 runs (at most 128 atoms): from 26 s (1 face) to 1.9 min (13 faces) on 16 vCPUs, summing to 3.0 min.", "r²SCAN single point, 8 runs: from 5 s (8 atoms, 168 k-points) to 34 s (40 atoms, 28 k-points, cell with vacuum) on 4 vCPUs (AMD EPYC), summing to 2.1 min.", "r²SCAN single point, 5 runs (cell with vacuum): from 14 s (40 atoms, 16 k-points) to 40 s (88 atoms, 12 k-points) on 16 vCPUs (AMD EPYC), summing to 1.8 min.", "r²SCAN relaxation in a fixed cell, 6 runs (cell with vacuum): from 6 s (24 atoms, 18 k-points, 4 steps) to 26 s (88 atoms, 6 k-points, 4 steps) on 16 vCPUs (AMD EPYC), summing to 93 s.", "r²SCAN single point with band energies, 3 runs (cell with vacuum): from 27 s (40 atoms, 28 k-points, bands at 43 k-points) to 76 s (88 atoms, 12 k-points, bands at 29 k-points) on 16 vCPUs (AMD EPYC), summing to 2.4 min.", "r²SCAN single point with band energies, 2 runs (8 atoms, bands at 1 k-point): 5 s (105 k-points) and 5 s (96 k-points) on 4 vCPUs (AMD EPYC).", "HSE06 single point with band energies (8 atoms, 105 k-points, bands at 4 k-points): 9 s on 16 vCPUs (AMD EPYC).", "HSE06 single point, 3 runs (cell with vacuum): from 60 s (24 atoms, 15 k-points) to 12 min (56 atoms, 6 k-points) on 16 vCPUs (AMD EPYC), summing to 16 min.", "Together these used 6.8 vCPU-hours.", "These runs were for 3 cuts of its faces together."]}}